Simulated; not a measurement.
{"formula": "Na2Cd(SO4)2·4H2O", "space_group": "P2_1/c", "property": "orbital make-up of the electronic states", "method": {"name": "r²SCAN, with Löwdin's projections of the states", "program": "our DFT code", "known_error": "In our tests on 61 crystals, our DFT code and VASP agreed within 0.05 eV on a centre and 1 point on a share nine times in ten, but another choice of orbitals often changes a share by 10 to 60% of itself, and typically moves a centre by 0.1 eV, or by 0.3 for an early metal's d and 0.7 for a metal's p."}, "notes": ["Our DFT code projects the states on free atoms' orbitals, made orthogonal by Löwdin's method, and our own script averages over energy, so counts and shares are approximate.", "A shell's centre is the mean energy of the middle 80% of its filled states, over all its element's atoms, and its marks are the means around their 10% and 90% points. Its count includes its share of the bonds, so a formally empty shell has one too.", "What a shell has below the lowest energy that is counted, as in the 2s bands of N, O and F, is left out, so its count can be short.", "In our tests against measurement (in arXiv:1505.05245 and arXiv:2007.11150), r²SCAN put the d states of Zn and Cd 1.6 to 3.2 eV too high.", "Energies are from the valence-band top, and states are counted down to −12 eV, or −17 for Cd 4d. A shell may have gaps between its marks, so its centre is a mean and needn't be a level. Weight in a distant band can pull a mark far out, and the centre too.", "The shares of the highest filled and the lowest empty state are means over any states that are degenerate with them. Those within 0.3 eV can differ, since a flatter band nearby can outweigh that state.", "The remaining notes are on the crystal's structure and ground state.", "The gap in r²SCAN is typically 20 to 30% too narrow, by our tests."], "caution": "Some of these results are doubtful; see the notes after them.", "structure": {"cell": {"a": 5.519, "b": 8.395, "c": 11.275, "beta": 98.44}, "sites": [["Na", "4e", 0.1207, 0.0754, 0.3667], ["Cd", "2a", 0, 0, 0], ["H", "4e", 0.22, 0.6488, 0.332], ["H", "4e", 0.2412, 0.0367, 0.806], ["H", "4e", 0.2515, 0.7133, 0.0148], ["H", "4e", 0.3421, 0.7105, 0.6381], ["S", "4e", 0.3834, 0.2091, 0.6374], ["O", "4e", 0.127, 0.549, 0.3204], ["O", "4e", 0.193, 0.7301, 0.5811], ["O", "4e", 0.2109, 0.092, 0.5766], ["O", "4e", 0.3442, 0.1319, 0.0808], ["O", "4e", 0.3558, 0.2193, 0.7672], ["O", "4e", 0.3578, 0.6623, 0.8699]], "relaxed_in": "r²SCAN", "starting_structure": "a measured one from the Crystallography Open Database"}, "values": {"filled_shells": {"Cd 4d": {"electrons_per_atom": 10.0, "centre_eV": -5.77, "lower_mark_eV": -6.7, "upper_mark_eV": -3.7}, "H 1s": {"electrons_per_atom": 0.4, "centre_eV": -6.93, "lower_mark_eV": -8.1, "upper_mark_eV": -4.0}, "S 3p": {"electrons_per_atom": 1.2, "centre_eV": -5.68, "lower_mark_eV": -6.6, "upper_mark_eV": -3.7}, "O 2p": {"electrons_per_atom": 5.0, "centre_eV": -2.96, "lower_mark_eV": -7.0, "upper_mark_eV": -0.2}}, "shares_within_0.3_eV_of_the_valence_band_top_percent": {"O 2p": 98, "Cd 4d": 1, "the rest": 1}, "shares_within_0.3_eV_of_the_conduction_band_bottom_percent": {"H 1s": 12, "O 2p": 6, "the rest": 82}, "shares_of_the_highest_filled_state_percent": {"O 2p": 95, "Cd 4d": 4, "the rest": 1}, "shares_of_the_lowest_empty_state_percent": {"H 1s": 12, "O 2p": 4, "the rest": 84}}, "ground_state": {"method": "r²SCAN", "program": "our DFT code", "energy_above_hull_meV_per_atom": 1, "magnetic_order": "none"}, "notes_on_the_results": {"notes": ["The rest of the states lies in shells that aren't named, such as most elements' outer s, or in no orbital, as between the atoms. At the conduction-band bottom it is so large that the named shells are a poor description. Most metals' empty p shells aren't projected on, so their neighbours' counts and shares take in part of that weight."]}, "run_times": {"this_property": ["Our DFT code, r²SCAN single point with density of states (50 atoms, 45 k-points, 350-point k-mesh for the density of states): 69 s on 16 vCPUs (AMD EPYC)."]}}